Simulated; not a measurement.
{"formula": "Cs2MoO4", "space_group": "Pnma", "property": "Bader charges", "method": {"name": "r²SCAN, with Bader's analysis of the density", "program": "our DFT code", "known_error": "In our tests on over 100 crystals, our DFT code's and VASP's mean charges of an element differed by 0.01 e in the median, and by about 0.3 e at most, in perchlorates, where our DFT code's match a calculation with all the electrons."}, "notes": ["A Bader charge is not an oxidation state: in a salt it's usually smaller, and in an alloy it also counts how the atoms share the space.", "Our own script averages the atoms' charges, and gives any maximum of the density on a bond between two like atoms of a non-metal or metalloid to those atoms.", "The remaining notes are on the crystal's structure and ground state.", "In a wide-gap oxide of Ti, V, Nb, Ta, Mo or W, the gap in r²SCAN is typically 0 to 15% below the measured edge of absorption, by our tests."], "structure": {"cell": {"a": 8.543, "b": 6.539, "c": 11.626}, "sites": [["Cs", "4c", 0.0101, 0.25, 0.2058], ["Cs", "4c", 0.3299, 0.25, 0.9152], ["Mo", "4c", 0.2745, 0.25, 0.5785], ["O", "4c", 0.206, 0.25, 0.4344], ["O", "4c", 0.4811, 0.25, 0.5811], ["O", "8d", 0.2028, 0.0281, 0.6482]], "relaxed_in": "r²SCAN", "starting_structure": "a calculated one from the Materials Project"}, "values": {"mean_charges_e": {"Cs": 0.89, "Mo": 2.63, "O": -1.1}, "mean_basin_volumes_Å3": {"Cs": 36.2, "Mo": 11.2, "O": 19.7}}, "ground_state": {"method": "r²SCAN", "program": "our DFT code", "energy_above_hull_meV_per_atom": 0, "magnetic_order": "none"}, "run_times": {"this_property": ["Our DFT code, r²SCAN single point with Bader charges (28 atoms, 72 k-points): 15 s on 16 vCPUs (AMD EPYC)."]}}